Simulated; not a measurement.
{"formula": "GdNi2P2", "space_group": "I4/mmm", "property": "altermagnetism and spin splitting", "method": {"name": "r²SCAN", "program": "dft", "known_error": "Its classing of a given order agreed with a second analysis for all 137 antiferromagnets in our tests, so it is as sure as the calculated order and structure."}, "notes": ["In the calculated order, spins are opposed in half of the Gd–Gd pairs at 3.88 Å and in half at 5.43 Å. The real crystal's pattern can be another.", "The remaining notes are on the crystal's structure and ground state.", "r²SCAN can choose the wrong magnetic order in a metal."], "structure": {"cell": {"a": 3.885, "c": 9.359}, "sites": [["Gd", "2a", 0, 0, 0], ["Ni", "4d", 0, 0.5, 0.25], ["P", "4e", 0, 0, 0.3748]], "relaxed_in": "r²SCAN", "starting_structure": "a calculated one from the Materials Project"}, "values": {"is_altermagnet": false, "largest_spin_moment_within_a_sphere_μB": 7.03}, "ground_state": {"method": "r²SCAN", "program": "dft", "energy_above_hull_meV_per_atom": 0, "magnetic_order": "antiferromagnetic"}, "notes_on_the_results": {"notes": ["It isn't an altermagnet, since a translation takes one spin's atoms to the other's, which makes the two spins' bands the same at every k-point. None of the orders that were searched is one."]}}